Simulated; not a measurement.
{"formula": "SrPdAgGa2", "space_group": "P4/nmm", "property": "orbital make-up of the electronic states", "method": {"name": "r²SCAN, with Löwdin's projections of the states", "program": "our DFT code", "known_error": "In our tests on 61 crystals, our DFT code and VASP agreed within 0.05 eV on a centre and 1 point on a share nine times in ten, but another choice of orbitals often changes a share by 10 to 60% of itself, and typically moves a centre by 0.1 eV, or by 0.3 for an early metal's d and 0.7 for a metal's p."}, "notes": ["Our DFT code projects the states on free atoms' orbitals, made orthogonal by Löwdin's method, and our own script averages over energy, so counts and shares are approximate.", "A shell's centre is the mean energy of the middle 80% of its filled states, over all its element's atoms, and its marks are the means around their 10% and 90% points. Its count includes its share of the bonds, so a formally empty shell has one too.", "Energies are from the Fermi level, and states are counted down to −12 eV, or −17 for Ga 4s and Ga 4p. A shell may have gaps between its marks, so its centre is a mean and needn't be a level. Weight in a distant band can pull a mark far out, and the centre too.", "Densities of states are of both spins, and are converged to about 5%, except beside narrow peaks and in dips. Those at the Fermi level are averaged over about 0.1 eV, so beside a steep edge they take in its tail.", "The rest of the states lies in shells that aren't named, such as most elements' outer s, or in no orbital, as between the atoms. Most metals' empty p shells aren't projected on, so their neighbours' counts and shares take in part of that weight.", "The empty d shell of Sr is projected on for the shares, and not for the counts.", "The d shell of Sr is wide enough to take in part of the neighbours' states, so its weight at the Fermi level can be too high."], "values": {"filled_shells": {"Pd 4d": {"electrons_per_atom": 9.3, "centre_eV": -3.36, "lower_mark_eV": -4.7, "upper_mark_eV": -2.2}, "Ag 4d": {"electrons_per_atom": 9.7, "centre_eV": -5.32, "lower_mark_eV": -6.0, "upper_mark_eV": -4.5}, "Ga 4s": {"electrons_per_atom": 1.4, "centre_eV": -6.24, "lower_mark_eV": -8.3, "upper_mark_eV": -1.7}, "Ga 4p": {"electrons_per_atom": 2.4, "centre_eV": -2.55, "lower_mark_eV": -6.0, "upper_mark_eV": -0.3}}, "states_at_the_fermi_level_per_eV_per_atom": 0.49, "mean_states_per_eV_per_atom_in_ranges_from_the_fermi_level": {"−1.5 to 0 eV": 0.41, "−0.3 to 0 eV": 0.46, "0 to 0.3 eV": 0.48, "0 to 1.5 eV": 0.42}, "shares_at_the_fermi_level_percent": {"Ga 4p": 52, "Sr 4d": 20, "Pd 4d": 11, "Ga 4s": 5, "Ag 4d": 3, "the rest": 9}, "states_at_the_fermi_level_per_eV_per_atom_of_its_element": {"Sr 4d": 0.48, "Pd 4d": 0.27, "Ag 4d": 0.076, "Ga 4s": 0.058, "Ga 4p": 0.64}}, "structure": {"origin_choice": 2, "cell": {"a": 4.422, "c": 10.727}, "sites": [["Sr", "2c", 0.25, 0.25, 0.2433], ["Pd", "2a", 0.75, 0.25, 0], ["Ag", "2c", 0.25, 0.25, 0.6411], ["Ga", "2b", 0.75, 0.25, 0.5], ["Ga", "2c", 0.25, 0.25, 0.8889]], "relaxed_in": "r²SCAN", "starting_structure": "a calculated one from the Open Quantum Materials Database"}, "ground_state": {"method": "r²SCAN", "program": "our DFT code", "energy_above_hull_meV_per_atom": 51, "magnetic_order": "none"}, "notes_on_the_results": {"notes": ["Within 1.5 eV of the Fermi level the density of states, per eV and atom and averaged over about 0.1 eV, is highest (0.54) at −0.45 eV. Within 1.5 eV of the Fermi level it is lowest (0.24) at the lower end of that range."]}, "run_times": {"this_property": ["Our DFT code, r²SCAN single point with density of states, 2 runs (10 atoms, 256 k-points, 1,350-point k-mesh for the density of states): 18 to 22 s each on 16 vCPUs (AMD EPYC).", "Of these, the runs added for the analysis of the shells (methods run: r²SCAN) used 5.9 vCPU-minutes.", "Of these, the runs added for the analysis of the Fermi level (methods run: r²SCAN) used 4.8 vCPU-minutes.", "A calculation may also rest on runs that weren't added for it."]}}